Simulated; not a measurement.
{"formula": "Ba6Rh2PdAg", "space_group": "R3", "property": "electric field gradients and quadrupole couplings", "method": {"name": "r²SCAN", "program": "our DFT code", "known_error": "In our tests on 74 crystals, 83 quadrupole couplings of various elements lay typically 10% from the measured ones, and within 25% four times in five, though small ones can be far off."}, "notes": ["The gradients are for atoms at rest. Vzz is the tensor's principal value of largest size. A coupling is the size of eQVzz/h, for the isotope's tabulated quadrupole moment Q (Stone, IAEA, INDC(NDS)-0833, 2021). A site's number counts its element's sites in the structure's order.", "The gradient at Pd is what is left of large parts that cancel. In our repeats of gradients over 0.3 × 10²¹ V/m² that passed our other checks, our DFT code's and VASP's sizes differed by over a quarter at 3 of 36 sites of Pd and 12 of 55 of Pt."], "caution": "Some of these results are doubtful; see the notes after them.", "structure": {"cell": {"a": 7.94, "c": 21.698}, "sites": [["Ba", "9b", 0.0024, 0.3605, 0], ["Ba", "9b", 0.0106, 0.6213, 0.5038], ["Rh", "3a", 0, 0, 0.2442], ["Rh", "3a", 0, 0, 0.7416], ["Pd", "3a", 0, 0, 0.9346], ["Ag", "3a", 0, 0, 0.4407]], "relaxed_in": "r²SCAN", "starting_structure": "a calculated one from the Alexandria database"}, "values": {"sites": {"Ba1": {"Vzz_1e21_V_per_m2": 5.66, "asymmetry": 0.31, "Vzz_axis": "at 81° to its shortest bond (to Rh)", "isotope": "137Ba", "quadrupole_coupling_size_MHz": 32.3, "highest_NQR_line_MHz": 16.4}, "Ba2": {"Vzz_1e21_V_per_m2": 4.49, "asymmetry": 0.51, "Vzz_axis": "at 79° to its shortest bond (to Rh)", "isotope": "137Ba", "quadrupole_coupling_size_MHz": 25.6, "highest_NQR_line_MHz": 13.3}, "Rh1": {"Vzz_1e21_V_per_m2": -1.74, "asymmetry": 0.0}, "Rh2": {"Vzz_1e21_V_per_m2": -0.5, "asymmetry": 0.0}, "Pd": {"Vzz_1e21_V_per_m2": -3.38, "asymmetry": 0.0, "isotope": "105Pd", "quadrupole_coupling_size_MHz": 54.0, "highest_NQR_line_MHz": 16.2}, "Ag": {"Vzz_1e21_V_per_m2": -4.75, "asymmetry": 0.0}}}, "ground_state": {"method": "r²SCAN", "program": "our DFT code", "energy_above_hull_meV_per_atom": 71, "magnetic_order": "none"}, "notes_on_the_results": {"notes": ["At Rh1, Rh2, Pd and Ag, a coarser mesh of k-points may change the gradient by up to a quarter, or by 0.04 × 10²¹ V/m² where it is small."]}, "run_times": {"this_property": ["Our DFT code, r²SCAN single point with electric field gradients, 2 runs (10 atoms): 29 s (448 k-points) and 80 s (11×11×11 k-mesh) on 16 vCPUs (AMD EPYC)."]}}